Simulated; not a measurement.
{"material": "amorphous Si₃N₄ on monolayer MoS₂", "family": "amorphous insulators on monolayer channels", "design": {"channel": "MoS2", "host": "Si", "guest": null, "share": 0.3, "nitrogen": 1}, "what": "band alignment of amorphous Si₃N₄ and monolayer MoS₂, as the mean of 16 stacks", "method": "A stack is periodic, with one perfect trigonal prismatic sheet of 12 formula units between the two faces of a film of the insulator. The film was melted and quenched alone by the learned potential PET-MAD, with every mass set to 25 u, and four hydrogens on each face, which extra anions balance (two H₂O in an oxide). Restraints kept it within 21 Å, the anions apart, and each hydrogen on an anion near its face. That potential, with D3's dispersion, laid the sheet on the film and set the stack's height. Then r²SCAN+rVV10 relaxed its atoms for up to about eight steps at Γ, and r²SCAN at one other k-point lined up the sheet and the film's middle by the potentials at their atoms. The insulator's edges are medians over 4 cells of the glass alone, which PET-MAD quenched and r²SCAN relaxed. They are from PBE0 with 1/ε∞ of exact exchange, in one snapshot of PET-MAD's zero-point and 300 K vibrations. The sheet is cut from the 2H crystal, as r²SCAN+rVV10 relaxes that. Its edges are the free sheet's in HSE06, each moved as spin–orbit coupling moves r²SCAN's. The code is our DFT code, but for the crystal, the spin–orbit shifts and the glass's ε∞, which are VASP's. The optical permittivity is from r²SCAN in VASP.", "check_against_measurements": {"summary": "This method failed its check, against 20 barriers for holes by photoemission on MoS₂ and WS₂ of one or more layers. A change of insulator was 1.31 eV off (root mean square), where 0.5 was allowed and predicting no change gives 1.28. The values were 1.0 eV off, and the worst, one each of TiO₂ and ZnO, 2.5 eV. Three changes of channel on silica were 0.95 eV off, against 0.57. Six conduction edges by internal photoemission were from 0.4 eV too low to 1.4 eV too high. These figures are from before hydrogen was tethered to the anions in the melt. The channel's gap, which the barrier for electrons subtracts, is unchecked, as are the density, the permittivity and the bonds.", "properties": {}}, "caveats": ["The barriers rest on the dipoles of the film's faces, which the potential and the assumed amount of hydrogen set, and the standard errors leave that out. The potential feels no long-range field, and nothing keeps a film unpolarised. So a stack's barriers are for the film's middle, between faces whose own can differ by 2 eV. An insulator that is grown on a sheet may meet it quite differently, and its screening of the sheet's gap isn't included.", "A stack has a gap if r²SCAN gives it over 0.3 eV at its one k-point. The others are averaged in, and the mean is unsound if they are the majority.", "By our own rule, a cell is partly crystallised if its cations' strongest Bragg peak is over half a perfect crystal's. Glassy ones have 0.15 to 0.4 of it, and some lie between.", "The hybrid's gaps of these glasses can miss those of real films by about 2 eV either way. Silica's is 9.9 eV against a measured 8.9 (Afanas'ev and Stesmans, 2000).", "The quick quench leaves defects in some films, such as molecules of water, or silicon with under four anions."], "percent_of_stacks_with_a_gap": 62.5, "channel_gap_ev": 2.088, "values": {"electron_barrier_ev": 1.684, "hole_barrier_ev": 0.883, "insulator_gap_ev": 4.655, "density_g_cm3": 2.773, "optical_permittivity": 3.871}, "standard_errors_of_sampling": {"electron_barrier_ev": 0.207, "hole_barrier_ev": 0.179, "insulator_gap_ev": 0.161, "density_g_cm3": 0.028, "optical_permittivity": 0.023}, "standard_deviation_between_stacks_ev": 0.631, "with_the_glass_edges_from": {"r2scan": {"electron_barrier_ev": 1.183, "hole_barrier_ev": -0.105}, "hse06": {"electron_barrier_ev": 1.424, "hole_barrier_ev": 0.536}, "dielectric_dependent_pbe0_at_rest": {"electron_barrier_ev": 1.81, "hole_barrier_ev": 0.981}}, "partly_crystallised_but_counted_with_the_rest": {"stacks": "0 of 16", "cells_of_the_glass": "0 of 4"}, "estimate_for_four_sheets": {"how": "No such stack was calculated. Four free sheets' edges are placed by the potentials at their outermost sheet's atoms, in the monolayer's line-up. They are from a 6×6 k-mesh, which can widen the gap by about 0.1 eV.", "electron_barrier_ev": 1.692, "hole_barrier_ev": 1.423, "channel_gap_ev": 1.541}, "definitions": "The barrier for holes is the channel's valence edge less the insulator's, and that for electrons is the insulator's conduction edge less the channel's. By our own rule, the glass's valence edge passes over one filled level for every 20 anions, which in oxides usually puts it 0.2 to 0.7 eV under the highest, and with nitrogen can put it further. Its conduction edge passes over up to as many empty levels that are spread over fewer than ten atoms.", "run_times": ["r²SCAN and HSE06 on the channel in our DFT code, 2 runs (3 to 12 atoms): 8 to 30 s each on 16 vCPUs (AMD EPYC, Intel Xeon).", "melt, quench and vibrations of the glass with PET-MAD, 6 runs (133 atoms): 1,193 to 2,616 s each on 4 vCPUs (AMD EPYC, Intel Xeon).", "r²SCAN relaxation of the glass in our DFT code, 4 runs (133 atoms): 79 to 290 s each on 16 vCPUs (AMD EPYC, Intel Xeon).", "levels of the glass in our DFT code, once with HSE06 and twice with dielectric-dependent PBE0, 4 runs (133 atoms): 159 to 554 s each on 16 vCPUs (AMD EPYC).", "r²SCAN relaxation of the glass in our DFT code, with no result, 2 runs: 426 to 489 s each on 16 vCPUs (AMD EPYC, Intel Xeon).", "melt and quench of the film with PET-MAD, 16 runs (160 atoms): 2,621 to 3,256 s each on 4 vCPUs (AMD EPYC).", "relaxation of the sheet on the film with PET-MAD and D3, 16 runs (196 atoms): 374 to 828 s each on 4 vCPUs (AMD EPYC, Intel Xeon).", "r²SCAN+rVV10 relaxation of the stack in our DFT code, 16 runs (196 atoms): 67 to 146 s each on 16 vCPUs (AMD EPYC)."]}